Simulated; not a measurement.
{"material": "amorphous Mg₀.₆Be₀.₄O₁ on GaN", "family": "amorphous insulators on GaN and silicon carbide", "design": {"channel": "GaN", "host": "Mg", "guest": "Be", "share": 0.4, "nitrogen": 0}, "what": "one periodic stack of amorphous Mg₀.₆Be₀.₄O₁ and GaN(0001), with two interfaces", "formula": "Be29Ga120Mg44H18N120O82", "method": "Quenched from the melt with the learned potential PET-MAD, and partly relaxed in r²SCAN with the channel's inner planes held. The barriers use this stack's line-up, HSE06 edges for the channel, and dielectric-dependent PBE0 edges for the vibrating glass. The channel is two mirrored halves, whose backs are capped with hydrogen and face each other across a gap.", "check_against_measurements": {"summary": "Barriers for holes were compared with 18 photoemission values from three groups, mostly of simple oxides on GaN. A change of insulator within one group's values was 0.63 eV off, against 1.03 eV for predicting no change, but among the metal oxides alone it was hardly better than predicting no change. Barriers for electrons failed the same check (1.6 eV off, no better than no change), and oxynitrides, the interface's own dipole and the other properties are unchecked.", "properties": {"barrier for holes": {"bar": "missed, with an error in a change of 0.63 eV, where 0.5 was allowed and predicting no change gives 1.03", "least_change_taken_as_resolved": "0.65 eV"}}, "failed": {"barrier for electrons": "an error in a change of 1.63 eV, against a bar of 0.50 and 1.60 for predicting no change"}}, "known_limit": "Against 12 measured cases on GaN and SiC, ten of this method's conduction edges were within about 0.8 eV, as often high as low. MgO's was about 3 eV too low, and that of an oxide of Al and Ti 1.5 eV too high. So a change in the barrier for electrons between insulators was no better than predicting none.", "caveats": ["By our own rule, a cell is partly crystallised if its cations' strongest Bragg peak is over half a perfect crystal's. Glassy ones have 0.15 to 0.4 of it, and some lie between.", "The hybrid's gaps of these glasses can miss those of real films by about 2 eV either way. Silica's is 9.9 eV against a measured 8.9 (Afanas'ev and Stesmans, 2000), and MgO's barriers on GaN are 2.3 eV for holes and 0.1 for electrons, against a measured 1.2 and 2.8 (Supardan and colleagues, 2019)."], "why_null": "On GaN, this method put the conduction edge about 3 eV too low for MgO, and 1.5 eV too high for an oxide of Al and Ti, so it gives no barrier for electrons for insulators like those.", "against_photoemission": "This very pair wasn't compared. In the check's MgO on GaN, the insulator's conduction edge over the channel's valence edge is 2.91 eV below one group's measured value, and the barrier for holes is 1.12 eV above one group's measured value. This design may miss by another amount.", "quench_ps": 14.1, "partly_crystallised": false, "strongest_bragg_peak_of_the_cations": 0.197, "barriers_ev": {"electrons": null, "holes": 1.625}, "r2scan_gap_at_one_k_point_ev": 1.999, "largest_force_left_ev_angstrom": 0.069, "structure_from_learned_potential": {"lattice_angstrom": [[9.567, 5.524, 0.0], [-9.567, 5.524, 0.0], [0.0, 0.0, 45.924]], "sites_fractional": [["Ga", 0.0031, 0.5026, 0.6094], ["Ga", 0.17, 0.8308, 0.6089], ["Ga", 0.0042, 0.0009, 0.6099], ["Ga", 0.1631, 0.3321, 0.6101], ["Ga", 0.3372, 0.6717, 0.6102], ["Ga", 0.3365, 0.1666, 0.6118], ["Ga", 0.4978, 0.5003, 0.6104], ["Ga", 0.6731, 0.8407, 0.6118], ["Ga", 0.5054, 0.0041, 0.6126], ["Ga", 0.6696, 0.3404, 0.6139], ["Ga", 0.83, 0.6666, 0.6116], ["Ga", 0.839, 0.1736, 0.6091], ["N", 0.1707, 0.6667, 0.5955], ["N", 0.3361, 0.0007, 0.5971], ["N", 0.1708, 0.1696, 0.5971], ["N", 0.3321, 0.5012, 0.5969], ["N", 0.5042, 0.8364, 0.5975], ["N", 0.5011, 0.3352, 0.5975], ["N", 0.665, 0.6684, 0.5976], ["N", 0.8377, 0.0037, 0.5963], ["N", 0.6691, 0.1733, 0.5982], ["N", 0.8358, 0.5034, 0.5975], ["N", 0.0003, 0.8306, 0.5971], ["N", 0.0042, 0.3388, 0.5949], ["Ga", 0.1672, 0.6663, 0.5536], ["Ga", 0.3343, 0.0005, 0.5546], ["Ga", 0.1677, 0.1673, 0.5545], ["Ga", 0.333, 0.5001, 0.5543], ["Ga", 0.5008, 0.8341, 0.5547], ["Ga", 0.5004, 0.3333, 0.5549], ["Ga", 0.6665, 0.6671, 0.5547], ["Ga", 0.8337, 0.0002, 0.5542], ["Ga", 0.6666, 0.1679, 0.5552], ["Ga", 0.8331, 0.5, 0.5548], ["Ga", 0.9996, 0.8325, 0.5544], ["Ga", 0.0008, 0.3341, 0.5534], ["N", 0.0, 0.5, 0.5405], ["N", 0.1667, 0.8333, 0.5405], ["N", 0.0, 0.0, 0.5405], ["N", 0.1667, 0.3333, 0.5405], ["N", 0.3333, 0.6667, 0.5405], ["N", 0.3333, 0.1667, 0.5405], ["N", 0.5, 0.5, 0.5405], ["N", 0.6667, 0.8333, 0.5405], ["N", 0.5, 0.0, 0.5405], ["N", 0.6667, 0.3333, 0.5405], ["N", 0.8333, 0.6667, 0.5405], ["N", 0.8333, 0.1667, 0.5405], ["Ga", 0.0, 0.5, 0.4978], ["Ga", 0.1667, 0.8333, 0.4978], ["Ga", 0.0, 0.0, 0.4978], ["Ga", 0.1667, 0.3333, 0.4978], ["Ga", 0.3333, 0.6667, 0.4978], ["Ga", 0.3333, 0.1667, 0.4978], ["Ga", 0.5, 0.5, 0.4978], ["Ga", 0.6667, 0.8333, 0.4978], ["Ga", 0.5, 0.0, 0.4978], ["Ga", 0.6667, 0.3333, 0.4978], ["Ga", 0.8333, 0.6667, 0.4978], ["Ga", 0.8333, 0.1667, 0.4978], ["N", 0.1667, 0.6667, 0.4839], ["N", 0.3333, 1.0, 0.4839], ["N", 0.1667, 0.1667, 0.4839], ["N", 0.3333, 0.5, 0.4839], ["N", 0.5, 0.8333, 0.4839], ["N", 0.5, 0.3333, 0.4839], ["N", 0.6667, 0.6667, 0.4839], ["N", 0.8333, 1.0, 0.4839], ["N", 0.6667, 0.1667, 0.4839], ["N", 0.8333, 0.5, 0.4839], ["N", 0.0, 0.8333, 0.4839], ["N", 1.0, 0.3333, 0.4839], ["Ga", 0.1667, 0.6667, 0.4413], ["Ga", 0.3333, 1.0, 0.4413], ["Ga", 0.1667, 0.1667, 0.4413], ["Ga", 0.3333, 0.5, 0.4413], ["Ga", 0.5, 0.8333, 0.4413], ["Ga", 0.5, 0.3333, 0.4413], ["Ga", 0.6667, 0.6667, 0.4413], ["Ga", 0.8333, 1.0, 0.4413], ["Ga", 0.6667, 0.1667, 0.4413], ["Ga", 0.8333, 0.5, 0.4413], ["Ga", 0.0, 0.8333, 0.4413], ["Ga", 1.0, 0.3333, 0.4413], ["N", 0.0, 0.5, 0.4274], ["N", 0.1667, 0.8333, 0.4274], ["N", 0.0, 0.0, 0.4274], ["N", 0.1667, 0.3333, 0.4274], ["N", 0.3333, 0.6667, 0.4274], ["N", 0.3333, 0.1667, 0.4274], ["N", 0.5, 0.5, 0.4274], ["N", 0.6667, 0.8333, 0.4274], ["N", 0.5, 0.0, 0.4274], ["N", 0.6667, 0.3333, 0.4274], ["N", 0.8333, 0.6667, 0.4274], ["N", 0.8333, 0.1667, 0.4274], ["Ga", 0.0, 0.5, 0.3847], ["Ga", 0.1667, 0.8333, 0.3847], ["Ga", 0.0, 0.0, 0.3847], ["Ga", 0.1667, 0.3333, 0.3847], ["Ga", 0.3333, 0.6667, 0.3847], ["Ga", 0.3333, 0.1667, 0.3847], ["Ga", 0.5, 0.5, 0.3847], ["Ga", 0.6667, 0.8333, 0.3847], ["Ga", 0.5, 0.0, 0.3847], ["Ga", 0.6667, 0.3333, 0.3847], ["Ga", 0.8333, 0.6667, 0.3847], ["Ga", 0.8333, 0.1667, 0.3847], ["N", 0.1667, 0.6667, 0.3708], ["N", 0.3333, 1.0, 0.3708], ["N", 0.1667, 0.1667, 0.3708], ["N", 0.3333, 0.5, 0.3708], ["N", 0.5, 0.8333, 0.3708], ["N", 0.5, 0.3333, 0.3708], ["N", 0.6667, 0.6667, 0.3708], ["N", 0.8333, 1.0, 0.3708], ["N", 0.6667, 0.1667, 0.3708], ["N", 0.8333, 0.5, 0.3708], ["N", 0.0, 0.8333, 0.3708], ["N", 1.0, 0.3333, 0.3708], ["H", 0.3333, 1.0, 0.3486], ["H", 0.1667, 0.1667, 0.3486], ["H", 0.3333, 0.5, 0.3486], ["H", 0.5, 0.8333, 0.3486], ["H", 0.6667, 0.6667, 0.3486], ["H", 0.6667, 0.1667, 0.3486], ["H", 0.8333, 0.5, 0.3486], ["H", 0.0, 0.8333, 0.3486], ["H", 1.0, 0.3333, 0.3486], ["Ga", 0.0001, 0.5034, 0.0015], ["Ga", 0.1691, 0.8327, 0.0013], ["Ga", 0.0016, 0.9942, 1.0], ["Ga", 0.1676, 0.3352, 0.0006], ["Ga", 0.336, 0.6708, 0.0045], ["Ga", 0.3343, 0.1676, 0.0014], ["Ga", 0.503, 0.4997, 0.0019], ["Ga", 0.6665, 0.8362, 0.003], ["Ga", 0.4981, 0.007, 0.998], ["Ga", 0.6653, 0.3342, 0.9991], ["Ga", 0.8394, 0.6684, 0.9996], ["Ga", 0.8327, 0.1678, 0.9999], ["N", 0.1668, 0.666, 0.0157], ["N", 0.3328, 0.0002, 0.0147], ["N", 0.1651, 0.1672, 0.0137], ["N", 0.3353, 0.5007, 0.0145], ["N", 0.5016, 0.8425, 0.0149], ["N", 0.5006, 0.3329, 0.015], ["N", 0.6715, 0.6689, 0.0139], ["N", 0.8378, 0.0027, 0.0136], ["N", 0.6668, 0.1686, 0.0133], ["N", 0.8312, 0.4997, 0.0141], ["N", 0.0019, 0.8312, 0.015], ["N", 0.0005, 0.3348, 0.0137], ["Ga", 0.166, 0.6667, 0.0576], ["Ga", 0.3338, 0.9998, 0.0568], ["Ga", 0.1664, 0.1664, 0.0565], ["Ga", 0.3335, 0.4993, 0.0572], ["Ga", 0.5006, 0.836, 0.0572], ["Ga", 0.5005, 0.3329, 0.057], ["Ga", 0.668, 0.6668, 0.0567], ["Ga", 0.8349, 0.0012, 0.0565], ["Ga", 0.6663, 0.1668, 0.056], ["Ga", 0.8324, 0.4998, 0.0565], ["Ga", 0.0001, 0.8329, 0.057], ["Ga", 1.0, 0.3334, 0.0565], ["N", 0.0, 0.5, 0.0705], ["N", 0.1667, 0.8333, 0.0705], ["N", 0.0, 0.0, 0.0705], ["N", 0.1667, 0.3333, 0.0705], ["N", 0.3333, 0.6667, 0.0705], ["N", 0.3333, 0.1667, 0.0705], ["N", 0.5, 0.5, 0.0705], ["N", 0.6667, 0.8333, 0.0705], ["N", 0.5, 0.0, 0.0705], ["N", 0.6667, 0.3333, 0.0705], ["N", 0.8333, 0.6667, 0.0705], ["N", 0.8333, 0.1667, 0.0705], ["Ga", 0.0, 0.5, 0.1131], ["Ga", 0.1667, 0.8333, 0.1131], ["Ga", 0.0, 0.0, 0.1131], ["Ga", 0.1667, 0.3333, 0.1131], ["Ga", 0.3333, 0.6667, 0.1131], ["Ga", 0.3333, 0.1667, 0.1131], ["Ga", 0.5, 0.5, 0.1131], ["Ga", 0.6667, 0.8333, 0.1131], ["Ga", 0.5, 0.0, 0.1131], ["Ga", 0.6667, 0.3333, 0.1131], ["Ga", 0.8333, 0.6667, 0.1131], ["Ga", 0.8333, 0.1667, 0.1131], ["N", 0.1667, 0.6667, 0.127], ["N", 0.3333, 1.0, 0.127], ["N", 0.1667, 0.1667, 0.127], ["N", 0.3333, 0.5, 0.127], ["N", 0.5, 0.8333, 0.127], ["N", 0.5, 0.3333, 0.127], ["N", 0.6667, 0.6667, 0.127], ["N", 0.8333, 1.0, 0.127], ["N", 0.6667, 0.1667, 0.127], ["N", 0.8333, 0.5, 0.127], ["N", 0.0, 0.8333, 0.127], ["N", 1.0, 0.3333, 0.127], ["Ga", 0.1667, 0.6667, 0.1697], ["Ga", 0.3333, 1.0, 0.1697], ["Ga", 0.1667, 0.1667, 0.1697], ["Ga", 0.3333, 0.5, 0.1697], ["Ga", 0.5, 0.8333, 0.1697], ["Ga", 0.5, 0.3333, 0.1697], ["Ga", 0.6667, 0.6667, 0.1697], ["Ga", 0.8333, 1.0, 0.1697], ["Ga", 0.6667, 0.1667, 0.1697], ["Ga", 0.8333, 0.5, 0.1697], ["Ga", 0.0, 0.8333, 0.1697], ["Ga", 1.0, 0.3333, 0.1697], ["N", 0.0, 0.5, 0.1836], ["N", 0.1667, 0.8333, 0.1836], ["N", 0.0, 0.0, 0.1836], ["N", 0.1667, 0.3333, 0.1836], ["N", 0.3333, 0.6667, 0.1836], ["N", 0.3333, 0.1667, 0.1836], ["N", 0.5, 0.5, 0.1836], ["N", 0.6667, 0.8333, 0.1836], ["N", 0.5, 0.0, 0.1836], ["N", 0.6667, 0.3333, 0.1836], ["N", 0.8333, 0.6667, 0.1836], ["N", 0.8333, 0.1667, 0.1836], ["Ga", 0.0, 0.5, 0.2262], ["Ga", 0.1667, 0.8333, 0.2262], ["Ga", 0.0, 0.0, 0.2262], ["Ga", 0.1667, 0.3333, 0.2262], ["Ga", 0.3333, 0.6667, 0.2262], ["Ga", 0.3333, 0.1667, 0.2262], ["Ga", 0.5, 0.5, 0.2262], ["Ga", 0.6667, 0.8333, 0.2262], ["Ga", 0.5, 0.0, 0.2262], ["Ga", 0.6667, 0.3333, 0.2262], ["Ga", 0.8333, 0.6667, 0.2262], ["Ga", 0.8333, 0.1667, 0.2262], ["N", 0.1667, 0.6667, 0.2402], ["N", 0.3333, 1.0, 0.2402], ["N", 0.1667, 0.1667, 0.2402], ["N", 0.3333, 0.5, 0.2402], ["N", 0.5, 0.8333, 0.2402], ["N", 0.5, 0.3333, 0.2402], ["N", 0.6667, 0.6667, 0.2402], ["N", 0.8333, 1.0, 0.2402], ["N", 0.6667, 0.1667, 0.2402], ["N", 0.8333, 0.5, 0.2402], ["N", 0.0, 0.8333, 0.2402], ["N", 1.0, 0.3333, 0.2402], ["H", 0.3333, 1.0, 0.2624], ["H", 0.1667, 0.1667, 0.2624], ["H", 0.3333, 0.5, 0.2624], ["H", 0.5, 0.8333, 0.2624], ["H", 0.6667, 0.6667, 0.2624], ["H", 0.6667, 0.1667, 0.2624], ["H", 0.8333, 0.5, 0.2624], ["H", 0.0, 0.8333, 0.2624], ["H", 1.0, 0.3333, 0.2624], ["Be", 0.3062, 0.9696, 0.7814], ["O", 0.6027, 0.9714, 0.7519], ["Mg", 0.308, 0.2876, 0.8427], ["Mg", 0.4876, 0.3432, 0.6719], ["O", 0.6346, 0.5036, 0.9166], ["Be", 0.2469, 0.1092, 0.8929], ["Mg", 0.5061, 0.2138, 0.801], ["O", 0.766, 0.0612, 0.6988], ["Be", 0.0166, 0.1684, 0.7675], ["Mg", 0.1771, 0.8106, 0.7167], ["O", 0.1441, 0.3156, 0.8446], ["Be", 0.9069, 0.5622, 0.945], ["O", 0.5441, 0.7312, 0.7004], ["Be", 0.4998, 0.7656, 0.9497], ["Mg", 0.1931, 0.4696, 0.815], ["O", 0.4108, 0.5293, 0.8102], ["O", 0.018, 0.9948, 0.6495], ["O", 0.2742, 0.4975, 0.7251], ["Be", 0.3524, 0.6617, 0.9007], ["O", 0.0178, 0.972, 0.9603], ["O", 0.8825, 0.549, 0.692], ["O", 0.9194, 0.8114, 0.8605], ["Mg", 0.6694, 0.5196, 0.7747], ["O", 0.1549, 0.95, 0.6945], ["O", 0.6811, 0.04, 0.9083], ["Be", 0.9945, 0.5105, 0.6871], ["Mg", 0.6286, 0.0515, 0.822], ["O", 0.4904, 0.3746, 0.8619], ["Mg", 0.4574, 0.4886, 0.7198], ["Mg", 0.8805, 0.0408, 0.6661], ["O", 0.4875, 0.0394, 0.9582], ["O", 0.9752, 0.3356, 0.9023], ["O", 0.4723, 0.4248, 0.7608], ["O", 0.3284, 0.1655, 0.9616], ["Mg", 0.3292, 0.9746, 0.669], ["O", 0.9992, 0.5111, 0.9613], ["O", 0.4151, 0.7635, 0.873], ["O", 0.3843, 0.8963, 0.7064], ["Be", 0.3856, 0.0858, 0.9446], ["O", 0.0595, 0.8061, 0.7499], ["Be", 0.2894, 0.5811, 0.7527], ["Mg", 0.0647, 0.9964, 0.7253], ["O", 0.979, 0.3943, 0.8209], ["O", 0.7565, 0.5467, 0.8658], ["O", 0.0315, 0.1312, 0.6996], ["O", 0.0627, 0.8421, 0.9127], ["Mg", 0.1373, 0.0851, 0.7983], ["Be", 0.4076, 0.408, 0.7917], ["Mg", 0.7028, 0.6985, 0.9361], ["Mg", 0.7516, 0.169, 0.7573], ["O", 0.0405, 0.5643, 0.8672], ["Mg", 0.9751, 0.9405, 0.8941], ["Mg", 0.9721, 0.6866, 0.8822], ["Be", 0.4645, 0.8551, 0.7629], ["O", 0.1492, 0.6403, 0.6951], ["Mg", 0.8143, 0.4014, 0.8011], ["Mg", 0.7485, 0.438, 0.7208], ["Be", 0.6312, 0.4499, 0.8447], ["Be", 0.8022, 0.22, 0.7006], ["Mg", 0.0166, 0.6273, 0.7691], ["O", 0.4397, 0.7068, 0.7575], ["Mg", 0.6234, 0.8487, 0.891], ["O", 0.6302, 0.5093, 0.6977], ["O", 0.2469, 0.7032, 0.9164], ["O", 0.2706, 0.1081, 0.8606], ["O", 0.9504, 0.9043, 0.8026], ["Be", 0.2669, 0.7089, 0.7941], ["O", 0.8318, 0.1747, 0.9594], ["O", 0.6766, 0.2866, 0.8942], ["O", 0.4616, 0.5038, 0.6512], ["O", 0.6668, 0.3844, 0.6523], ["O", 0.3429, 0.8532, 0.7797], ["Be", 0.037, 0.8371, 0.9466], ["O", 0.1663, 0.8116, 0.9612], ["Mg", 0.5877, 0.9195, 0.6777], ["Mg", 0.1876, 0.1462, 0.6757], ["O", 0.3137, 0.6424, 0.6523], ["Be", 0.3055, 0.0024, 0.8406], ["O", 0.8246, 0.124, 0.8443], ["O", 0.797, 0.8687, 0.9124], ["O", 0.4999, 0.7, 0.9208], ["O", 0.8154, 0.6739, 0.6525], ["O", 0.6574, 0.3474, 0.9589], ["O", 0.697, 0.7013, 0.7659], ["O", 0.3463, 0.6848, 0.9641], ["Mg", 0.3463, 0.6853, 0.7005], ["Mg", 0.895, 0.8209, 0.7645], ["Mg", 0.8346, 0.9752, 0.818], ["O", 0.2261, 0.9713, 0.8091], ["Mg", 0.7901, 0.194, 0.8812], ["O", 0.8898, 0.2021, 0.647], ["Mg", 0.5069, 0.0623, 0.7302], ["Mg", 0.5537, 0.6976, 0.788], ["Mg", 0.0382, 0.8183, 0.825], ["Mg", 0.2512, 0.8713, 0.9011], ["Mg", 0.0971, 0.3214, 0.716], ["O", 0.1676, 0.3376, 0.9591], ["Mg", 0.4915, 0.1957, 0.874], ["O", 0.9877, 0.6278, 0.8124], ["O", 0.6853, 0.2029, 0.7935], ["O", 0.8647, 0.9281, 0.7334], ["Be", 0.2289, 0.7176, 0.9484], ["O", 0.2823, 0.6737, 0.8257], ["O", 0.1347, 0.1374, 0.7572], ["Mg", 0.3452, 0.5044, 0.9425], ["O", 0.6187, 0.8618, 0.8152], ["O", 0.9587, 0.35, 0.6936], ["Mg", 0.6574, 0.8262, 0.7353], ["O", 0.4014, 0.101, 0.7619], ["O", 0.3447, 0.1594, 0.652], ["Mg", 0.6575, 0.1794, 0.934], ["O", 0.3476, 0.2831, 0.7056], ["O", 0.1678, 0.7968, 0.649], ["Be", 0.7639, 0.5263, 0.6705], ["O", 0.3563, 0.0797, 0.9106], ["O", 0.9349, 0.1998, 0.7448], ["Mg", 0.506, 0.522, 0.8884], ["O", 0.5093, 0.4993, 0.9617], ["O", 0.6482, 0.8349, 0.9632], ["O", 0.4797, 0.0893, 0.8377], ["Be", 0.3153, 0.498, 0.6528], ["Mg", 0.4778, 0.698, 0.8397], ["Be", 0.0142, 0.5379, 0.8347], ["O", 0.6975, 0.8622, 0.6517], ["O", 0.891, 0.5281, 0.9122], ["O", 0.1719, 0.3567, 0.6521], ["O", 0.5004, 0.9937, 0.6519], ["Be", 0.2941, 0.7593, 0.8534], ["O", 0.6453, 0.4213, 0.8126], ["Mg", 0.638, 0.6723, 0.6709], ["O", 0.3102, 0.4857, 0.8997], ["Be", 0.9744, 0.2466, 0.828], ["Be", 0.8915, 0.0725, 0.7199], ["Be", 0.7301, 0.4551, 0.8971], ["O", 0.819, 0.4883, 0.7614], ["O", 0.1783, 0.5755, 0.7746], ["O", 0.9933, 0.1643, 0.8004], ["Be", 0.9795, 0.4746, 0.894], ["O", 0.1338, 0.145, 0.9038], ["O", 0.0326, 0.5028, 0.6495], ["Mg", 0.9966, 0.3453, 0.9448], ["Mg", 0.0103, 0.8218, 0.6651], ["Be", 0.1693, 0.6537, 0.6598], ["O", 0.6936, 0.2357, 0.7207], ["Mg", 0.1354, 0.3227, 0.8864], ["Be", 0.0089, 0.3447, 0.6595], ["O", 0.6241, 0.6944, 0.8648], ["O", 0.3348, 0.2573, 0.8028], ["Mg", 0.3368, 0.2287, 0.7476], ["O", 0.2301, 0.8526, 0.8586], ["Mg", 0.7821, 0.9984, 0.9383], ["Be", 0.7638, 0.6944, 0.8622], ["O", 0.8704, 0.6781, 0.9583], ["Mg", 0.1617, 0.1576, 0.9459], ["Be", 0.5891, 0.4297, 0.9462]]}, "structure_after_r2scan": {"lattice_angstrom": [[9.567, 5.524, 0.0], [-9.567, 5.524, 0.0], [0.0, 0.0, 45.924]], "sites_fractional": [["Ga", 0.0014, 0.5, 0.6094], ["Ga", 0.1682, 0.8281, 0.6088], ["Ga", 0.0027, 0.9985, 0.6098], ["Ga", 0.1616, 0.3302, 0.6101], ["Ga", 0.3355, 0.6692, 0.6102], ["Ga", 0.3348, 0.164, 0.6116], ["Ga", 0.4957, 0.4978, 0.6102], ["Ga", 0.6715, 0.8382, 0.6115], ["Ga", 0.5034, 0.0012, 0.6124], ["Ga", 0.6677, 0.3382, 0.6136], ["Ga", 0.8282, 0.6643, 0.6116], ["Ga", 0.8374, 0.1711, 0.609], ["N", 0.1694, 0.6643, 0.5954], ["N", 0.3344, 0.9982, 0.597], ["N", 0.1694, 0.1678, 0.5971], ["N", 0.3304, 0.4993, 0.5967], ["N", 0.5026, 0.8339, 0.5973], ["N", 0.4994, 0.3331, 0.5973], ["N", 0.6635, 0.666, 0.5975], ["N", 0.8365, 0.0015, 0.5962], ["N", 0.6677, 0.1711, 0.5981], ["N", 0.8345, 0.5016, 0.5975], ["N", 0.9988, 0.8284, 0.5969], ["N", 0.0028, 0.3368, 0.5948], ["Ga", 0.1671, 0.666, 0.5537], ["Ga", 0.3341, 0.0003, 0.5547], ["Ga", 0.1675, 0.1672, 0.5546], ["Ga", 0.3327, 0.5, 0.5544], ["Ga", 0.5006, 0.8338, 0.5548], ["Ga", 0.5002, 0.3332, 0.5549], ["Ga", 0.6663, 0.6669, 0.5548], ["Ga", 0.8336, 0.0001, 0.5542], ["Ga", 0.6664, 0.1678, 0.5553], ["Ga", 0.833, 0.5, 0.5549], ["Ga", 0.9994, 0.8322, 0.5545], ["Ga", 0.0008, 0.334, 0.5535], ["N", 0.0, 0.5, 0.5405], ["N", 0.1667, 0.8333, 0.5405], ["N", 0.0, 0.0, 0.5405], ["N", 0.1667, 0.3333, 0.5405], ["N", 0.3333, 0.6667, 0.5405], ["N", 0.3333, 0.1667, 0.5405], ["N", 0.5, 0.5, 0.5405], ["N", 0.6667, 0.8333, 0.5405], ["N", 0.5, 0.0, 0.5405], ["N", 0.6667, 0.3333, 0.5405], ["N", 0.8333, 0.6667, 0.5405], ["N", 0.8333, 0.1667, 0.5405], ["Ga", 0.0, 0.5, 0.4978], ["Ga", 0.1667, 0.8333, 0.4978], ["Ga", 0.0, 0.0, 0.4978], ["Ga", 0.1667, 0.3333, 0.4978], ["Ga", 0.3333, 0.6667, 0.4978], ["Ga", 0.3333, 0.1667, 0.4978], ["Ga", 0.5, 0.5, 0.4978], ["Ga", 0.6667, 0.8333, 0.4978], ["Ga", 0.5, 0.0, 0.4978], ["Ga", 0.6667, 0.3333, 0.4978], ["Ga", 0.8333, 0.6667, 0.4978], ["Ga", 0.8333, 0.1667, 0.4978], ["N", 0.1667, 0.6667, 0.4839], ["N", 0.3333, 1.0, 0.4839], ["N", 0.1667, 0.1667, 0.4839], ["N", 0.3333, 0.5, 0.4839], ["N", 0.5, 0.8333, 0.4839], ["N", 0.5, 0.3333, 0.4839], ["N", 0.6667, 0.6667, 0.4839], ["N", 0.8333, 1.0, 0.4839], ["N", 0.6667, 0.1667, 0.4839], ["N", 0.8333, 0.5, 0.4839], ["N", 0.0, 0.8333, 0.4839], ["N", 1.0, 0.3333, 0.4839], ["Ga", 0.1667, 0.6667, 0.4413], ["Ga", 0.3333, 1.0, 0.4413], ["Ga", 0.1667, 0.1667, 0.4413], ["Ga", 0.3333, 0.5, 0.4413], ["Ga", 0.5, 0.8333, 0.4413], ["Ga", 0.5, 0.3333, 0.4413], ["Ga", 0.6667, 0.6667, 0.4413], ["Ga", 0.8333, 1.0, 0.4413], ["Ga", 0.6667, 0.1667, 0.4413], ["Ga", 0.8333, 0.5, 0.4413], ["Ga", 0.0, 0.8333, 0.4413], ["Ga", 1.0, 0.3333, 0.4413], ["N", 0.0, 0.5, 0.4274], ["N", 0.1667, 0.8333, 0.4274], ["N", 0.0, 0.0, 0.4274], ["N", 0.1667, 0.3333, 0.4274], ["N", 0.3333, 0.6667, 0.4274], ["N", 0.3333, 0.1667, 0.4274], ["N", 0.5, 0.5, 0.4274], ["N", 0.6667, 0.8333, 0.4274], ["N", 0.5, 0.0, 0.4274], ["N", 0.6667, 0.3333, 0.4274], ["N", 0.8333, 0.6667, 0.4274], ["N", 0.8333, 0.1667, 0.4274], ["Ga", 0.0, 0.5, 0.3847], ["Ga", 0.1667, 0.8333, 0.3847], ["Ga", 0.0, 0.0, 0.3847], ["Ga", 0.1667, 0.3333, 0.3847], ["Ga", 0.3333, 0.6667, 0.3847], ["Ga", 0.3333, 0.1667, 0.3847], ["Ga", 0.5, 0.5, 0.3847], ["Ga", 0.6667, 0.8333, 0.3847], ["Ga", 0.5, 0.0, 0.3847], ["Ga", 0.6667, 0.3333, 0.3847], ["Ga", 0.8333, 0.6667, 0.3847], ["Ga", 0.8333, 0.1667, 0.3847], ["N", 0.1667, 0.6667, 0.3708], ["N", 0.3333, 1.0, 0.3708], ["N", 0.1667, 0.1667, 0.3708], ["N", 0.3333, 0.5, 0.3708], ["N", 0.5, 0.8333, 0.3708], ["N", 0.5, 0.3333, 0.3708], ["N", 0.6667, 0.6667, 0.3708], ["N", 0.8333, 1.0, 0.3708], ["N", 0.6667, 0.1667, 0.3708], ["N", 0.8333, 0.5, 0.3708], ["N", 0.0, 0.8333, 0.3708], ["N", 1.0, 0.3333, 0.3708], ["H", 0.3333, 1.0, 0.3486], ["H", 0.1667, 0.1667, 0.3486], ["H", 0.3333, 0.5, 0.3486], ["H", 0.5, 0.8333, 0.3486], ["H", 0.6667, 0.6667, 0.3486], ["H", 0.6667, 0.1667, 0.3486], ["H", 0.8333, 0.5, 0.3486], ["H", 0.0, 0.8333, 0.3486], ["H", 1.0, 0.3333, 0.3486], ["Ga", 0.9981, 0.5015, 0.0012], ["Ga", 0.1674, 0.8314, 0.0007], ["Ga", 0.9997, 0.9919, 0.9996], ["Ga", 0.1652, 0.3329, 0.0003], ["Ga", 0.3338, 0.6693, 0.0043], ["Ga", 0.3328, 0.1667, 0.0007], ["Ga", 0.5013, 0.4987, 0.0017], ["Ga", 0.664, 0.8343, 0.0027], ["Ga", 0.4958, 0.0059, 0.9977], ["Ga", 0.6639, 0.3331, 0.9989], ["Ga", 0.8377, 0.6666, 0.9993], ["Ga", 0.8303, 0.1656, 0.9996], ["N", 0.1649, 0.6648, 0.0155], ["N", 0.3308, 0.9994, 0.0143], ["N", 0.1635, 0.1653, 0.0135], ["N", 0.3333, 0.4991, 0.0143], ["N", 0.4996, 0.8411, 0.0148], ["N", 0.499, 0.3318, 0.0148], ["N", 0.6701, 0.6678, 0.0138], ["N", 0.8358, 0.0007, 0.0134], ["N", 0.665, 0.1672, 0.0132], ["N", 0.8301, 0.4985, 0.0141], ["N", 0.0006, 0.8294, 0.0148], ["N", 0.9985, 0.333, 0.0136], ["Ga", 0.1657, 0.6667, 0.0574], ["Ga", 0.3335, 0.9998, 0.0565], ["Ga", 0.1663, 0.1663, 0.0562], ["Ga", 0.3332, 0.4991, 0.057], ["Ga", 0.5004, 0.836, 0.057], ["Ga", 0.5002, 0.3327, 0.0567], ["Ga", 0.668, 0.6667, 0.0565], ["Ga", 0.8347, 0.001, 0.0563], ["Ga", 0.666, 0.1667, 0.0558], ["Ga", 0.8323, 0.4998, 0.0564], ["Ga", 0.0, 0.8327, 0.0568], ["Ga", 0.9997, 0.3332, 0.0563], ["N", 0.0, 0.5, 0.0705], ["N", 0.1667, 0.8333, 0.0705], ["N", 0.0, 0.0, 0.0705], ["N", 0.1667, 0.3333, 0.0705], ["N", 0.3333, 0.6667, 0.0705], ["N", 0.3333, 0.1667, 0.0705], ["N", 0.5, 0.5, 0.0705], ["N", 0.6667, 0.8333, 0.0705], ["N", 0.5, 0.0, 0.0705], ["N", 0.6667, 0.3333, 0.0705], ["N", 0.8333, 0.6667, 0.0705], ["N", 0.8333, 0.1667, 0.0705], ["Ga", 0.0, 0.5, 0.1131], ["Ga", 0.1667, 0.8333, 0.1131], ["Ga", 0.0, 0.0, 0.1131], ["Ga", 0.1667, 0.3333, 0.1131], ["Ga", 0.3333, 0.6667, 0.1131], ["Ga", 0.3333, 0.1667, 0.1131], ["Ga", 0.5, 0.5, 0.1131], ["Ga", 0.6667, 0.8333, 0.1131], ["Ga", 0.5, 0.0, 0.1131], ["Ga", 0.6667, 0.3333, 0.1131], ["Ga", 0.8333, 0.6667, 0.1131], ["Ga", 0.8333, 0.1667, 0.1131], ["N", 0.1667, 0.6667, 0.127], ["N", 0.3333, 1.0, 0.127], ["N", 0.1667, 0.1667, 0.127], ["N", 0.3333, 0.5, 0.127], ["N", 0.5, 0.8333, 0.127], ["N", 0.5, 0.3333, 0.127], ["N", 0.6667, 0.6667, 0.127], ["N", 0.8333, 1.0, 0.127], ["N", 0.6667, 0.1667, 0.127], ["N", 0.8333, 0.5, 0.127], ["N", 0.0, 0.8333, 0.127], ["N", 1.0, 0.3333, 0.127], ["Ga", 0.1667, 0.6667, 0.1697], ["Ga", 0.3333, 1.0, 0.1697], ["Ga", 0.1667, 0.1667, 0.1697], ["Ga", 0.3333, 0.5, 0.1697], ["Ga", 0.5, 0.8333, 0.1697], ["Ga", 0.5, 0.3333, 0.1697], ["Ga", 0.6667, 0.6667, 0.1697], ["Ga", 0.8333, 1.0, 0.1697], ["Ga", 0.6667, 0.1667, 0.1697], ["Ga", 0.8333, 0.5, 0.1697], ["Ga", 0.0, 0.8333, 0.1697], ["Ga", 1.0, 0.3333, 0.1697], ["N", 0.0, 0.5, 0.1836], ["N", 0.1667, 0.8333, 0.1836], ["N", 0.0, 0.0, 0.1836], ["N", 0.1667, 0.3333, 0.1836], ["N", 0.3333, 0.6667, 0.1836], ["N", 0.3333, 0.1667, 0.1836], ["N", 0.5, 0.5, 0.1836], ["N", 0.6667, 0.8333, 0.1836], ["N", 0.5, 0.0, 0.1836], ["N", 0.6667, 0.3333, 0.1836], ["N", 0.8333, 0.6667, 0.1836], ["N", 0.8333, 0.1667, 0.1836], ["Ga", 0.0, 0.5, 0.2262], ["Ga", 0.1667, 0.8333, 0.2262], ["Ga", 0.0, 0.0, 0.2262], ["Ga", 0.1667, 0.3333, 0.2262], ["Ga", 0.3333, 0.6667, 0.2262], ["Ga", 0.3333, 0.1667, 0.2262], ["Ga", 0.5, 0.5, 0.2262], ["Ga", 0.6667, 0.8333, 0.2262], ["Ga", 0.5, 0.0, 0.2262], ["Ga", 0.6667, 0.3333, 0.2262], ["Ga", 0.8333, 0.6667, 0.2262], ["Ga", 0.8333, 0.1667, 0.2262], ["N", 0.1667, 0.6667, 0.2402], ["N", 0.3333, 1.0, 0.2402], ["N", 0.1667, 0.1667, 0.2402], ["N", 0.3333, 0.5, 0.2402], ["N", 0.5, 0.8333, 0.2402], ["N", 0.5, 0.3333, 0.2402], ["N", 0.6667, 0.6667, 0.2402], ["N", 0.8333, 1.0, 0.2402], ["N", 0.6667, 0.1667, 0.2402], ["N", 0.8333, 0.5, 0.2402], ["N", 0.0, 0.8333, 0.2402], ["N", 1.0, 0.3333, 0.2402], ["H", 0.3333, 1.0, 0.2624], ["H", 0.1667, 0.1667, 0.2624], ["H", 0.3333, 0.5, 0.2624], ["H", 0.5, 0.8333, 0.2624], ["H", 0.6667, 0.6667, 0.2624], ["H", 0.6667, 0.1667, 0.2624], ["H", 0.8333, 0.5, 0.2624], ["H", 0.0, 0.8333, 0.2624], ["H", 1.0, 0.3333, 0.2624], ["Be", 0.298, 0.9588, 0.781], ["O", 0.5958, 0.963, 0.7516], ["Mg", 0.2974, 0.2745, 0.8426], ["Mg", 0.4837, 0.3378, 0.6718], ["O", 0.6254, 0.4944, 0.9164], ["Be", 0.2358, 0.097, 0.8925], ["Mg", 0.4965, 0.2017, 0.8012], ["O", 0.7627, 0.0559, 0.6983], ["Be", 0.0082, 0.1592, 0.7673], ["Mg", 0.1738, 0.8044, 0.7169], ["O", 0.1345, 0.3039, 0.8442], ["Be", 0.8989, 0.5538, 0.9449], ["O", 0.5396, 0.7267, 0.6998], ["Be", 0.4925, 0.7594, 0.9496], ["Mg", 0.1837, 0.4578, 0.8143], ["O", 0.4022, 0.5191, 0.8098], ["O", 0.0154, 0.9892, 0.6493], ["O", 0.2702, 0.4903, 0.7243], ["Be", 0.3426, 0.6521, 0.9006], ["O", 0.0132, 0.9662, 0.96], ["O", 0.8777, 0.5425, 0.6919], ["O", 0.9077, 0.801, 0.8601], ["Mg", 0.6619, 0.5093, 0.7749], ["O", 0.1514, 0.9436, 0.6944], ["O", 0.6729, 0.0315, 0.9081], ["Be", 0.9903, 0.5048, 0.6871], ["Mg", 0.6203, 0.0409, 0.822], ["O", 0.4796, 0.3611, 0.8619], ["Mg", 0.4531, 0.4797, 0.7202], ["Mg", 0.8779, 0.0353, 0.6661], ["O", 0.4822, 0.0357, 0.9579], ["O", 0.967, 0.3265, 0.9021], ["O", 0.4654, 0.4146, 0.761], ["O", 0.3247, 0.1635, 0.9608], ["Mg", 0.3264, 0.9696, 0.6691], ["O", 0.994, 0.5049, 0.961], ["O", 0.4032, 0.7524, 0.8727], ["O", 0.3805, 0.8902, 0.7059], ["Be", 0.3776, 0.0783, 0.9443], ["O", 0.0511, 0.7966, 0.7492], ["Be", 0.2834, 0.5715, 0.7523], ["Mg", 0.058, 0.9867, 0.7254], ["O", 0.9705, 0.3837, 0.8204], ["O", 0.7456, 0.5365, 0.8658], ["O", 0.027, 0.1235, 0.6995], ["O", 0.0512, 0.8308, 0.9122], ["Mg", 0.1286, 0.075, 0.7981], ["Be", 0.4003, 0.3973, 0.7919], ["Mg", 0.6928, 0.6893, 0.9364], ["Mg", 0.7452, 0.1604, 0.7576], ["O", 0.0285, 0.5527, 0.8669], ["Mg", 0.9646, 0.9298, 0.8938], ["Mg", 0.9588, 0.6743, 0.8818], ["Be", 0.4583, 0.8461, 0.7629], ["O", 0.1453, 0.6351, 0.6949], ["Mg", 0.8056, 0.391, 0.8012], ["Mg", 0.7431, 0.4307, 0.7207], ["Be", 0.621, 0.4381, 0.8449], ["Be", 0.7986, 0.2138, 0.7008], ["Mg", 0.0088, 0.6176, 0.7687], ["O", 0.4338, 0.6982, 0.757], ["Mg", 0.613, 0.8395, 0.8906], ["O", 0.6258, 0.5037, 0.6974], ["O", 0.2349, 0.6907, 0.9163], ["O", 0.2577, 0.0942, 0.8602], ["O", 0.9424, 0.8938, 0.8023], ["Be", 0.2573, 0.6979, 0.7936], ["O", 0.8266, 0.168, 0.959], ["O", 0.6669, 0.277, 0.8939], ["O", 0.4584, 0.4997, 0.6508], ["O", 0.6626, 0.3807, 0.6518], ["O", 0.3336, 0.8416, 0.7788], ["Be", 0.0298, 0.8295, 0.9463], ["O", 0.1613, 0.8067, 0.9607], ["Mg", 0.5838, 0.9142, 0.6776], ["Mg", 0.1844, 0.1388, 0.676], ["O", 0.3108, 0.6384, 0.652], ["Be", 0.2949, 0.99, 0.8403], ["O", 0.8158, 0.1133, 0.8444], ["O", 0.7864, 0.8581, 0.912], ["O", 0.49, 0.6936, 0.9207], ["O", 0.8119, 0.6691, 0.6523], ["O", 0.6549, 0.3446, 0.9588], ["O", 0.6884, 0.6899, 0.7653], ["O", 0.3396, 0.6793, 0.964], ["Mg", 0.3425, 0.6805, 0.7008], ["Mg", 0.8864, 0.8105, 0.7643], ["Mg", 0.8266, 0.9636, 0.8184], ["O", 0.2182, 0.961, 0.8085], ["Mg", 0.7822, 0.1854, 0.8811], ["O", 0.89, 0.1976, 0.6467], ["Mg", 0.501, 0.0546, 0.7303], ["Mg", 0.5463, 0.6874, 0.7878], ["Mg", 0.0305, 0.8082, 0.8249], ["Mg", 0.2389, 0.8589, 0.9008], ["Mg", 0.0924, 0.314, 0.7161], ["O", 0.162, 0.3317, 0.9589], ["Mg", 0.4804, 0.1821, 0.874], ["O", 0.98, 0.6181, 0.8118], ["O", 0.6762, 0.1923, 0.7936], ["O", 0.858, 0.9201, 0.7332], ["Be", 0.2207, 0.7091, 0.9483], ["O", 0.271, 0.6622, 0.8252], ["O", 0.1274, 0.1298, 0.757], ["Mg", 0.3394, 0.499, 0.9423], ["O", 0.6103, 0.8514, 0.8149], ["O", 0.9551, 0.3443, 0.6934], ["Mg", 0.6508, 0.8184, 0.7351], ["O", 0.3925, 0.0907, 0.7616], ["O", 0.3414, 0.1544, 0.6516], ["Mg", 0.6511, 0.173, 0.9338], ["O", 0.344, 0.2755, 0.7054], ["O", 0.1646, 0.7917, 0.6487], ["Be", 0.7588, 0.5212, 0.6706], ["O", 0.345, 0.0677, 0.9104], ["O", 0.9285, 0.1928, 0.7445], ["Mg", 0.4962, 0.5098, 0.888], ["O", 0.5062, 0.4976, 0.9615], ["O", 0.6411, 0.8281, 0.963], ["O", 0.4691, 0.0757, 0.8378], ["Be", 0.3131, 0.4949, 0.653], ["Mg", 0.4671, 0.6879, 0.8393], ["Be", 0.0063, 0.5279, 0.8342], ["O", 0.6946, 0.8581, 0.6513], ["O", 0.8809, 0.5177, 0.9122], ["O", 0.17, 0.3544, 0.6518], ["O", 0.4958, 0.9869, 0.6515], ["Be", 0.2817, 0.747, 0.853], ["O", 0.6357, 0.4106, 0.8128], ["Mg", 0.6343, 0.6677, 0.6709], ["O", 0.302, 0.4762, 0.8996], ["Be", 0.9648, 0.2357, 0.8277], ["Be", 0.8864, 0.0654, 0.7198], ["Be", 0.7202, 0.4446, 0.8971], ["O", 0.8111, 0.4781, 0.7613], ["O", 0.1706, 0.5655, 0.7736], ["O", 0.9819, 0.1528, 0.8001], ["Be", 0.9705, 0.4654, 0.894], ["O", 0.1243, 0.1351, 0.9033], ["O", 0.0301, 0.4981, 0.6493], ["Mg", 0.9911, 0.3391, 0.9446], ["Mg", 0.0067, 0.8155, 0.6652], ["Be", 0.1663, 0.649, 0.6598], ["O", 0.688, 0.228, 0.7204], ["Mg", 0.1271, 0.3141, 0.886], ["Be", 0.0066, 0.3403, 0.6594], ["O", 0.6125, 0.6828, 0.8645], ["O", 0.326, 0.2462, 0.8027], ["Mg", 0.3293, 0.22, 0.7475], ["O", 0.2172, 0.8399, 0.8582], ["Mg", 0.7744, 0.9904, 0.9379], ["Be", 0.7524, 0.6838, 0.862], ["O", 0.8647, 0.6715, 0.9581], ["Mg", 0.1554, 0.1512, 0.9453], ["Be", 0.5835, 0.4242, 0.9463]]}, "definitions": "The barrier for holes is the channel's valence edge less the insulator's, and that for electrons is the insulator's conduction edge less the channel's. By our own rule, the glass's valence edge passes over one filled level for every 20 anions, which in oxides usually puts it 0.2 to 0.7 eV under the highest, and with nitrogen can put it further. Its conduction edge passes over up to as many empty levels that are spread over fewer than ten atoms.", "run_times": ["r²SCAN and HSE06 on the channel's crystal (4 atoms): 11 s on 16 vCPUs (Intel Xeon).", "melt, quench and vibrations of the glass with PET-MAD, 6 runs (140 atoms): 1,570 to 3,437 s each on 4 vCPUs (AMD EPYC, Intel Xeon).", "r²SCAN relaxation of the glass in the DFT code, 6 runs (140 atoms): 161 to 598 s each on 16 vCPUs (Intel Xeon).", "levels of the glass in the DFT code, once with HSE06 and twice with dielectric-dependent PBE0, 6 runs (140 atoms): 346 to 838 s each on 16 vCPUs (Intel Xeon).", "melt and quench of the insulator on the channel with PET-MAD, 10 runs (323 atoms): 619 to 3,010 s each on 16 vCPUs (AMD EPYC, Intel Xeon).", "r²SCAN relaxation of the stack in the DFT code, 10 runs (413 atoms): 394 to 1,127 s each on 16 vCPUs (Intel Xeon)."]}